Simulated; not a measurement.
{"formula": "Nb2Au", "space_group": "I4/mmm", "property": "relaxed structure and formation energy", "method": {"name": "r²SCAN", "program": "our DFT code", "known_error": "On alloys and other crystals with few anions or none in our tests, it missed measured formation enthalpies by 0.05 eV per atom and volumes by 1.5% on average. Its competing phases and elements may have used any of our builds. Put on one zero, their energies agreed within 0.13 meV per atom in nine of ten, but about one magnetic run in fifty ended in another state."}, "notes": ["A learned potential took the relaxation's first steps, and DFT finished it. No distortion of lower symmetry was looked for, except any that an order of spins or orbitals brings, so the crystal may be unstable against one.", "The values with spin–orbit coupling rest on a further run, with no atom moved. All the others leave it out. In our tests on six compounds, our DFT code and VASP differed by 0.01 eV per atom on average in the coupling's effect on the formation energy.", "The hull is built from a list of measured and predicted phases of these elements, in the same method. Most of those were relaxed by a learned potential and then loosely by DFT, which in a few left the potential's cell as it was.", "In our tests the cohesive energies of 22 transition metals missed by 0.4 eV per atom on average, and a compound carries its elements' errors in proportion.", "The states at the Fermi level are averaged over about 0.1 eV.", "The formation energy is relative to bcc Nb and fcc Au."], "structure": {"cell": {"a": 2.806, "c": 13.444}, "sites": [["Nb", "4e", 0, 0, 0.3356], ["Au", "2a", 0, 0, 0]], "relaxed_in": "r²SCAN", "before_relaxation": {"source": "a calculated one from the Alexandria database", "space_group": "I4/mmm", "cell": {"a": 2.826, "c": 13.501}, "sites": [["Nb", "4e", 0, 0, 0.3354], ["Au", "2a", 0, 0, 0]]}}, "values": {"formation_energy_eV_per_atom": -0.145, "energy_above_hull_meV_per_atom": 22, "cohesive_energy_eV_per_atom": 5.57, "band_gap_eV": 0.0, "states_at_fermi_level_per_eV_per_atom": 0.57, "unenhanced_sommerfeld_coefficient_mJ_per_K2_per_mol_of_atoms": 1.35, "density_g_per_cm3": 12.01, "volume_Å3_per_atom": 17.64, "magnetic_order": "none", "formation_energy_with_spin_orbit_eV_per_atom": -0.171, "band_gap_with_spin_orbit_eV": 0.0, "states_at_fermi_level_with_spin_orbit_per_eV_per_atom": 0.58, "dimensions_of_bonding": 3, "is_polar": false, "nearest_neighbours_Å": {"Au–Au": 2.81, "Nb–Nb": 2.81}, "neighbours": {"Nb": "8 Nb (4 at 2.81 and 4 at 3.04 Å) and 4 Au at 2.97 Å [cuboctahedron]", "Au": "4 Au at 2.81 Å and 8 Nb at 2.97 Å [cuboctahedron]"}, "lowest_mixture_of_other_formulas": [{"formula": "Nb3Au2", "space_group": "I4/mmm", "share_of_atoms": 0.686, "formation_energy_eV_per_atom": -0.193, "structure_is_from": "the Materials Project"}, {"formula": "Nb13Au3", "space_group": "Pmmm", "share_of_atoms": 0.314, "formation_energy_eV_per_atom": -0.11, "structure_is_by_analogy": true}], "energy_above_that_mixture_meV_per_atom": 22}, "notes_on_the_results": {"notes": ["Another structure of this formula, one from Alexandria in space group Fmmm, lies 13 meV per atom below the crystal. That structure has a formation energy of −0.158 eV per atom and 17.6 Å³ per atom, and is listed with 3 atoms in its primitive cell. On its own mesh of k-points, that structure's gap is zero in r²SCAN.", "No lower state came from starting with parallel spins."]}, "run_times": {"relaxation_and_ground_state": ["The learned potential PET-MAD, first guess at the structure, which DFT may not use (3 atoms): 10 s on 4 vCPUs (AMD EPYC).", "Our DFT code, r²SCAN single point, 4 runs (3 atoms): from 4 s (675 k-points, light settings) to 14 s (675 k-points, spin-polarised, light settings) on 4 vCPUs (Intel Xeon), summing to 37 s.", "Our DFT code, r²SCAN relaxation (3 atoms, 800 k-points, 5 steps): 13 s on 4 vCPUs (Intel Xeon).", "Our DFT code, r²SCAN relaxation (3 atoms, 4,608 k-points, 5 steps): 20 s on 16 vCPUs (Intel Xeon).", "Our DFT code, r²SCAN single point with band energies (3 atoms, 800 k-points, bands at 346 k-points): 29 s on 4 vCPUs (Intel Xeon).", "Our DFT code, r²SCAN single point with density of states (3 atoms, 3,087 k-points): 14 s on 4 vCPUs (Intel Xeon).", "Our DFT code, r²SCAN+SOC single point with density of states (3 atoms, 3,087 k-points): 13 s on 16 vCPUs (Intel Xeon).", "Together these used 16 vCPU-minutes."]}}